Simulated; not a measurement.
{"step": "Ni(Cp)* + H* → Ni* + CpH*", "abbreviations": {"CpH": "cyclopentadiene, C5H6", "Cp": "cyclopentadienyl, C5H5"}, "face": "δ-Ni₂Si(100)", "about": "Part of a network of reactions for the thermal atomic layer deposition of Ni2Si on itself. The slab was cut from the crystal at rev-vdW-DF2's lattice (a = 5.016, b = 3.715, c = 7.040 Å), and is 6.9 Å thick, with its lowest 44% of atoms held and Ni outermost. In rev-vdW-DF2 it had the lowest surface energy, by only 1 to 3%, of 57 endings of 9 low-index faces that aren't polar, each in its smallest cell, at chemical potentials midway between those of the film's equilibria with its two neighbouring solids. In rev-vdW-DF2's tests of this slab with Cl, CO and an adatom, a finer k-mesh than the energies' moved an energy of adsorption by up to 0.007 eV (0.5%), a wider cell (where the site was the same) by 0.009 eV (0.7%), and more held layers by 0.07 eV (5.0%), where the percentages are of those energies' mean size. The film is taken to be this form of the crystal, though it may grow in another, or be amorphous.", "method": "Plane-wave PAW DFT in our DFT code. rev-vdW-DF2 made the structures and vibrations, from starts that learned potentials proposed, and r²SCAN+rVV10, optB88-vdW and RPBE are single points on those structures. optB88-vdW is close kin to rev-vdW-DF2, so their agreement shows little, and RPBE has no dispersion, so it binds large fragments too weakly. A star marks what is adsorbed. Each fragment is alone in its cell on a clean face, where a film that grows is crowded and rough. Energies are electronic, with no zero-point energy unless they say so. The slab is Ni48Si24, with its lowest 32 atoms held, in a cell of 1.05 nm² by 22.5 Å, with a dipole correction. Its k-mesh is 2×2 shifted for structures and 3×3 for energies, which are extrapolated from a Gaussian smearing of 0.2 eV. Each energy had a search for lower electronic states. rev-vdW-DF2's also tested for a magnet, and the other methods have spin only where it found one. Wavenumbers are with the slab held still, so by the reduced mass the stretch of a bond to one of its atoms is too low, by up to about half where that atom is much the lighter. Reactants and products are each at their lowest found, and apart, from runs that aren't among those timed here. Atoms count as bonded within 1.22 times the sum of their covalent radii plus 0.1 Å, and hollows of different stacking aren't told apart.", "search": "The learned potential PET-MAD began 32 scans, and refined the lowest, which it also tried at 24 other places. Another learned potential climbed from 32 copies of the lowest tops. DFT tried 2 of the lowest paths, and a lower one may exist. Moves between sites and conformers are taken to be faster than the step. One calculator jumped between all these structures, which is the likely cause of any warning on its trajectory's energy.", "known_errors": ["Against 15 barriers of small molecules on Ru, Rh, Ir and NiAl, derived from measurements (three are those of functionals that match molecular beams, one of them RPBE), the mean absolute error was 0.41 eV (46% of the mean size) in rev-vdW-DF2, 0.50 (55%) in r²SCAN+rVV10, 0.35 (39%) in optB88-vdW and 0.16 (18%) in RPBE. On average rev-vdW-DF2 put the 7 from the gas 0.56 eV (77%) too low, the 5 splittings on the surface 0.29 eV (31%) too low and the 3 recombinations 0.28 eV (22%) too high. In rev-vdW-DF2, 29 differences between them of over 0.2 eV (0.87 on average) were 58% off, and 86% had the right sign. So rev-vdW-DF2 missed our pass mark (0.2 eV and 25%, with differences under 50% off and 85% right in sign). RPBE met it. Trends between faces are barely tested. No measured case had a halogen, a precursor or a large ligand, or was on Mo or a silicide.", "In all 26 whole reactions that were checked against tabulated enthalpies (of metal halides, carbonyls and RuO₄), all four methods put the way from the gaseous precursor to the film too far uphill, by a mean 1.6 to 1.9 eV a molecule (47% to 57% of the mean size). Their spread doesn't show this error, and how it's shared among the steps is unknown.", "A random 162 steps were searched again on PET-MAD alone, about three times as hard and from another seed. In rev-vdW-DF2 its top was over 0.1 eV lower (about 14% of a typical barrier) in 24, and that much higher in 11. Only 10 of the lower ones were converged saddles that lead to the products, and those were at most 0.5 eV lower.", "As a test of the program alone, VASP made r²SCAN+rVV10 single points on the same structures for 1099 steps of smaller fragments without spin. Its barriers differed from our DFT code's by a mean 0.004 eV (0.6% of their mean size), and by at most 0.03."], "outcome": "The top is a saddle that was converged on DFT's forces, with a negative curvature along its mode. DFT relaxations from its two sides gave the structures before and after it. Those could stop at 0.05 eV/Å, so either may be a shelf and no true minimum. It's the highest point of a path of several stages, not all of which DFT followed.", "top_above_the_reactants_eV": {"rev-vdW-DF2": 0.63, "r²SCAN+rVV10": 0.62, "optB88-vdW": 0.69, "RPBE": 0.68, "range": "0.07 eV, 11% of their mean size (0.07 eV without RPBE)"}, "reaction_energy_eV": {"rev-vdW-DF2": -0.03, "r²SCAN+rVV10": 0.05, "optB88-vdW": -0.11, "RPBE": -0.15, "range": "0.20 eV, of values near zero (0.16 eV without RPBE)", "signs": "differ"}, "rates": {"about": "By transition-state theory, at kT/h over the highest in free energy of the top and the two sides, with no tunnelling, diffusion or count of equivalent paths. Where two fragments meet, a constant is per site, and is to be multiplied by both coverages. The adsorbate's atoms vibrate harmonically on a rigid slab, with imaginary modes and those under 50 cm⁻¹ raised to that, which understates the entropy of what is loosely bound.", "°C": [200, 300, 400], "forward": {"rev-vdW-DF2_zero_point_change_to_the_top_eV": -0.02, "rev-vdW-DF2_prefactor_over_the_top_at_300_°C_per_s": "3.5e+12", "log10_rate_constant_per_s": {"rev-vdW-DF2": [6.0, 7.1, 8.0], "r²SCAN+rVV10": [6.1, 7.2, 8.0], "optB88-vdW": [5.4, 6.7, 7.5], "RPBE": [5.5, 6.7, 7.6], "range": [0.7, 0.5, 0.5], "range_without_RPBE": [0.7, 0.5, 0.5]}}, "backward": {"rev-vdW-DF2_zero_point_change_to_the_top_eV": -0.19, "rev-vdW-DF2_prefactor_over_the_top_at_300_°C_per_s": "6.4e+12", "log10_rate_constant_per_s": {"rev-vdW-DF2": [7.8, 8.7, 9.4], "r²SCAN+rVV10": [8.6, 9.4, 10.0], "optB88-vdW": [6.3, 7.5, 8.3], "RPBE": [5.9, 7.2, 8.1], "range": [2.7, 2.2, 1.9], "range_without_RPBE": [2.3, 1.9, 1.7]}}}, "in_rev-vdW-DF2": {"apart": {"Ni(Cp)*": "Ni to 4 Ni and 2 Si; C to 1 Ni (×3)", "H*": "H to 2 Ni", "Ni*": "Ni to 4 Ni and 3 Si", "CpH*": "C to 1 Ni (×4)"}, "along_the_path": {"before": {"eV_against_the_top_on_the_structures_mesh": -0.37, "parting_Ni1–C8_Å": 2.01, "forming_C2–H12_Å": 2.61, "bonded": "Ni to 4 Ni and 3 Si; C to 1 Ni (×4); H to 2 Ni and 1 Si"}, "top": {"eV_against_the_top_on_the_structures_mesh": 0.0, "parting_Ni1–C8_Å": 2.01, "forming_C2–H12_Å": 1.47, "bonded": "Ni to 4 Ni and 2 Si; C to 1 Ni (×4); H to 1 Ni"}, "after": {"eV_against_the_top_on_the_structures_mesh": -0.62, "parting_Ni1–C8_Å": 2.1, "forming_C2–H12_Å": 1.13, "bonded": "Ni to 4 Ni and 2 Si; C to 1 Ni (×2)"}}, "at_the_top": {"bonds_to_the_slab_Å": {"Ni1–Si(s)": [2.27, 2.29], "Ni1–Ni(s)": [2.42, 2.61, 2.63, 2.66], "C2–Ni(s)": [2.15], "C4–Ni(s)": [2.12], "C6–Ni(s)": [2.13], "C10–Ni(s)": [2.1], "H12–Ni(s)": [1.62]}, "own_bonds_Å": {"C2–C4": 1.5, "C4–C6": 1.41, "Ni1–C8": 2.01, "C6–C8": 1.48, "C2–C10": 1.46, "C8–C10": 1.47}, "bader_charge_e": -0.34, "bader_charges_e": {"Ni1": 0.0, "C2": -0.09, "C4": -0.12, "C6": -0.11, "C8": -0.13, "C10": -0.12}, "work_function_eV": {"clean": 4.95, "with_it": 4.17}, "d_band_centre_of_the_bonded_atoms_when_clean_eV": -1.58, "largest_move_of_a_slab_atom_Å": 0.45, "wavenumbers_cm-1": "825i 88 122 167 168 191 193 272 336 344 533 558 668 691 730 749 765 822 853 918 935 955 1018 1041 1070 1211 1238 1253 1324 1369 1504 2962 3017 3084 3086 3100", "structure_Å": "Ni1 0.00 0.00 0.38; C2 1.84 3.03 1.97; H3 1.94 3.88 2.66; C4 2.92 2.00 1.93; H5 3.94 2.23 2.27; C6 2.33 0.72 2.00; H7 2.82 -0.18 2.35; C8 0.85 0.86 1.98; H9 0.27 0.24 2.68; C10 0.57 2.30 1.96; H11 -0.35 2.70 2.39; H12 2.04 3.98 0.86; Ni(s) -0.40 -0.39 -1.97; Ni(s) 1.28 1.38 -1.43; Si(s) -0.91 1.82 -0.67; Si(s) 1.85 -0.79 -0.67; Ni(s) -2.46 0.10 -0.64; Ni(s) 0.21 -2.41 -0.65; Ni(s) 0.74 3.34 0.14; Ni(s) 3.26 0.98 0.10"}}, "run_times": ["a search for a fragment's poses with the learned potential PET-MAD (83 atoms): 595 s on 16 vCPUs (AMD EPYC).", "a search for a step's saddles with the learned potential PET-MAD (84 atoms): 1,681 s on 16 vCPUs (AMD EPYC).", "rev-vdW-DF2 search for a saddle and its ends in our DFT code, with the learned potential PET-MAD choosing the steps (84 atoms): 1,224 s on 16 vCPUs (Intel Xeon).", "rev-vdW-DF2 relaxation of a slab in our DFT code (72 atoms): 23 s on 16 vCPUs (AMD EPYC).", "rev-vdW-DF2 single point on a slab in our DFT code, with a search for lower electronic states, 3 runs (72 to 84 atoms): 21 to 337 s each on 16 vCPUs (AMD EPYC).", "r²SCAN+rVV10 single point on a slab in our DFT code, with a search for lower electronic states, 2 runs (72 to 84 atoms): 89 to 138 s each on 16 vCPUs (AMD EPYC).", "optB88-vdW single point on a slab in our DFT code, with a search for lower electronic states, 2 runs (72 to 84 atoms): 32 to 63 s each on 16 vCPUs (AMD EPYC).", "RPBE single point on a slab in our DFT code, with a search for lower electronic states, 2 runs (72 to 84 atoms): 26 to 46 s each on 16 vCPUs (AMD EPYC).", "searches for saddles and their ends with a learned potential, and not DFT (84 atoms): 20 s on one shared H100.", "rev-vdW-DF2 force constants of an adsorbate by finite differences in our DFT code, 2 runs (84 atoms): 498 to 691 s each on 16 vCPUs (AMD EPYC)."]}